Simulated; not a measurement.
{"formula": "La5ScMg2", "space_group": "I4/mmm", "property": "orbital make-up of the electronic states", "method": {"name": "r²SCAN, with Löwdin's projections of the states", "program": "our DFT code", "known_error": "In our tests on 61 crystals, our DFT code and VASP agreed within 0.05 eV on a centre and 1 point on a share nine times in ten, but another choice of orbitals often changes a share by 10 to 60% of itself, and typically moves a centre by 0.1 eV, or by 0.3 for an early metal's d and 0.7 for a metal's p."}, "notes": ["Our DFT code projects the states on free atoms' orbitals, made orthogonal by Löwdin's method, and our own script averages over energy, so counts and shares are approximate.", "A shell's centre is the mean energy of the middle 80% of its filled states, over all its element's atoms, and its marks are the means around their 10% and 90% points. Its count includes its share of the bonds, so a formally empty shell has one too.", "Energies are from the Fermi level, and states are counted down to −12 eV, or −17 for La 5d and Sc 3d. A shell may have gaps between its marks, so its centre is a mean and needn't be a level. Weight in a distant band can pull a mark far out, and the centre too.", "Densities of states are of both spins, and are converged to about 5%, except beside narrow peaks and in dips. Those at the Fermi level are averaged over about 0.1 eV, so beside a steep edge they take in its tail.", "The rest of the states lies in shells that aren't named, such as most elements' outer s, or in no orbital, as between the atoms. Most metals' empty p shells aren't projected on, so their neighbours' counts and shares take in part of that weight.", "The d shells of La and Sc are wide enough to take in part of the neighbours' states, so their weight in the filled states and at the Fermi level can be too high.", "The f shell of La is empty in the free atom, so its count is mixed in from other states, and its weight in the filled states and at the Fermi level depends much on the projection."], "caution": "The crystal's structure or ground state is in some doubt; see the notes after the results.", "values": {"filled_shells": {"La 5d": {"electrons_per_atom": 2.6, "centre_eV": -1.02, "lower_mark_eV": -2.4, "upper_mark_eV": -0.2}, "La 4f": {"electrons_per_atom": 0.1, "centre_eV": -0.6, "lower_mark_eV": -1.6, "upper_mark_eV": -0.1}, "Sc 3d": {"electrons_per_atom": 1.6, "centre_eV": -0.75, "lower_mark_eV": -1.6, "upper_mark_eV": -0.2}}, "states_at_the_fermi_level_per_eV_per_atom": 1.19, "mean_states_per_eV_per_atom_in_ranges_from_the_fermi_level": {"−1.5 to 0 eV": 1.2, "−0.3 to 0 eV": 1.27, "0 to 0.3 eV": 1.36, "0 to 1.5 eV": 1.53}, "shares_at_the_fermi_level_percent": {"La 5d": 70, "Sc 3d": 10, "La 4f": 7, "the rest": 14}, "states_at_the_fermi_level_per_eV_per_atom_of_its_element": {"La 5d": 1.33, "La 4f": 0.13, "Sc 3d": 0.91}}, "structure": {"cell": {"a": 8.191, "c": 7.817}, "sites": [["La", "2a", 0, 0, 0], ["La", "8f", 0.25, 0.25, 0.25], ["Sc", "2b", 0, 0, 0.5], ["Mg", "4c", 0, 0.5, 0]], "relaxed_in": "r²SCAN", "starting_structure": "a calculated one from the Alexandria database"}, "ground_state": {"method": "r²SCAN", "program": "our DFT code", "energy_above_hull_meV_per_atom": 94, "magnetic_order": "antiferromagnetic", "kind_of_order_is_decided_in_this_method": false}, "notes_on_the_results": {"notes": ["Within 1.5 eV of the Fermi level the density of states, per eV and atom and averaged over about 0.1 eV, is highest (1.95) at the upper end of that range. Within 1.5 eV of the Fermi level it is lowest (0.86) at the lower end of that range.", "The remaining notes are on the crystal's structure and ground state.", "The magnetic order is undecided, since the lowest states are too close to rank with confidence. Only some starts reach its moments, and DFT often gives such a metal moments that the real one lacks, so this one's may not be real."]}, "run_times": {"this_property": ["Our DFT code, r²SCAN single point with density of states (16 atoms, 5×5×5 k-mesh, 576-point k-mesh for the density of states, spin-polarised): 2.2 min on 16 vCPUs (AMD EPYC)."]}}